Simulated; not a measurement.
{"formula": "C21H14N2O", "space_group": "P2_1", "property": "orbital make-up of the electronic states", "method": {"name": "r²SCAN+rVV10, with Löwdin's projections of the states", "program": "our DFT code", "known_error": "In our tests on 61 crystals, our DFT code and VASP agreed within 0.05 eV on a centre and 1 point on a share nine times in ten, but another choice of orbitals often changes a share by 10 to 60% of itself, and typically moves a centre by 0.1 eV, or by 0.3 for an early metal's d and 0.7 for a metal's p."}, "notes": ["Our DFT code projects the states on free atoms' orbitals, made orthogonal by Löwdin's method, and our own script averages over energy, so counts and shares are approximate.", "A shell's centre is the mean energy of the middle 80% of its filled states, over all its element's atoms, and its marks are the means around their 10% and 90% points. Its count includes its share of the bonds, so a formally empty shell has one too.", "Energies are from the valence-band top, and states are counted down to −12 eV. A shell may have gaps between its marks, so its centre is a mean and needn't be a level. Weight in a distant band can pull a mark far out, and the centre too.", "The shares of the highest filled and the lowest empty state are means over any states that are degenerate with them. Those within 0.3 eV can differ, since a flatter band nearby can outweigh that state.", "The rest of the states lies in shells that aren't named, such as most elements' outer s, or in no orbital, as between the atoms.", "The remaining notes are on the crystal's structure and ground state.", "In a crystal of molecules, the gap in r²SCAN+rVV10 was typically 35 to 45% narrower than by G₀W₀ in our tests."], "caution": "Some of these results are doubtful; see the notes after them.", "values": {"filled_shells": {"C 2p": {"electrons_per_atom": 2.7, "centre_eV": -5.22, "lower_mark_eV": -9.8, "upper_mark_eV": -1.4}, "H 1s": {"electrons_per_atom": 0.7, "centre_eV": -6.42, "lower_mark_eV": -10.3, "upper_mark_eV": -3.5}, "O 2p": {"electrons_per_atom": 4.7, "centre_eV": -4.19, "lower_mark_eV": -8.0, "upper_mark_eV": -1.9}, "N 2p": {"electrons_per_atom": 3.6, "centre_eV": -6.09, "lower_mark_eV": -10.6, "upper_mark_eV": -1.5}}, "shares_within_0.3_eV_of_the_valence_band_top_percent": {"C 2p": 85, "N 2p": 12, "the rest": 2}, "shares_within_0.3_eV_of_the_conduction_band_bottom_percent": {"C 2p": 94, "O 2p": 2, "the rest": 4}, "shares_of_the_highest_filled_state_percent": {"C 2p": 88, "N 2p": 10, "the rest": 2}, "shares_of_the_lowest_empty_state_percent": {"C 2p": 94, "O 2p": 1, "the rest": 4}}, "structure": {"cell": {"a": 8.965, "b": 6.11, "c": 13.565, "beta": 91.81}, "sites": [["C", "2a", 0.0374, 0.0009, 0.2967], ["C", "2a", 0.0606, 0.6752, 0.4015], ["C", "2a", 0.0868, 0.1929, 0.5763], ["C", "2a", 0.1088, 0.1667, 0.2427], ["C", "2a", 0.1279, 0.8328, 0.3408], ["C", "2a", 0.1201, 0.5, 0.6897], ["C", "2a", 0.1303, 0.4978, 0.009], ["C", "2a", 0.1338, 0.4902, 0.9079], ["C", "2a", 0.1761, 0.3593, 0.6201], ["C", "2a", 0.2039, 0.6663, 0.0621], ["C", "2a", 0.2122, 0.6496, 0.8543], ["C", "2a", 0.2185, 0.6458, 0.7489], ["C", "2a", 0.2599, 0.1612, 0.229], ["C", "2a", 0.2826, 0.8296, 0.324], ["C", "2a", 0.283, 0.8217, 0.0126], ["C", "2a", 0.2911, 0.816, 0.9088], ["C", "2a", 0.3187, 0.7827, 0.7044], ["C", "2a", 0.3475, 0.9888, 0.2682], ["C", "2a", 0.3777, 0.9694, 0.8575], ["C", "2a", 0.3947, 0.9491, 0.7581], ["C", "2a", 0.3888, 0.5681, 0.5607], ["H", "2a", 0.0426, 0.3013, 0.2132], ["H", "2a", 0.0703, 0.3713, 0.0475], ["H", "2a", 0.0773, 0.3584, 0.8686], ["H", "2a", 0.1278, 0.5427, 0.4321], ["H", "2a", 0.1368, 0.0783, 0.5257], ["H", "2a", 0.1991, 0.6731, 0.1419], ["H", "2a", 0.3123, 0.2904, 0.1875], ["H", "2a", 0.3491, 0.7007, 0.3583], ["H", "2a", 0.3415, 0.9513, 0.0526], ["H", "2a", 0.367, 0.2501, 0.5508], ["H", "2a", 0.4142, 0.8823, 0.5745], ["H", "2a", 0.4349, 0.0988, 0.8985], ["H", "2a", 0.4661, 0.9838, 0.2549], ["H", "2a", 0.467, 0.0596, 0.7192], ["O", "2a", 0.4808, 0.5674, 0.4944], ["N", "2a", 0.3246, 0.3769, 0.59], ["N", "2a", 0.3505, 0.761, 0.6038]], "relaxed_in": "r²SCAN+rVV10", "starting_structure": "a measured one from the Crystallography Open Database"}, "ground_state": {"method": "r²SCAN+rVV10", "program": "our DFT code", "energy_above_hull_meV_per_atom": 165, "magnetic_order": "none"}, "notes_on_the_results": {"notes": ["What a shell has below the lowest energy that is counted, as in the 2s bands of N, O and F, is left out, so its count can be short. That limit may run through a band here, so the marks and centres of H 1s and N 2p may depend on it.", "The remaining notes are on the crystal's structure and ground state.", "Its volume ends 6% smaller than in the measured structure from which it began. The calculation leaves out thermal and zero-point expansion."]}, "run_times": {"this_property": ["Our DFT code, r²SCAN+rVV10 single point with density of states (76 atoms, 36 k-points, 252-point k-mesh for the density of states): 4.7 min on 16 vCPUs (Intel Xeon)."]}}